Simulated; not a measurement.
{"series": "Si in place of Co at the grain boundaries of CoSi2 (fluorite)", "what_changes": "the boundary", "about": "These values are gathered from the members' own records, and the series may have further members that aren't given here. A pair of members is compared in the methods that have both. The methods disagree on it if two put it in opposite orders, each by more than any stated margin, and it's otherwise too close to tell if one is within that margin. Signs are counted likewise. A percentage is null where the mean size is within the margin. Agreement between methods doesn't show that they're right.", "quantities": [{"quantity": "segregation energy, in eV: the guest's lowest form at the boundary less its lowest in the bulk, so negative where it's bound", "methods_and_checks": ["r²SCAN relaxations, from a learned potential's search, with the other methods as single points on those structures, scaled to their own lattices. They're at 0 K, with one guest in a small periodic cell. A guest is kept to its named sort of site, in the bulk too, though it may prefer another. In our tests on 6 cases in conducting compounds, twice the area moved the lowest segregation energy by 0.03 eV on average (3% of the mean size, and at most 0.05 eV), and the change in the work of separation by 0.02 eV on average (2% of the mean size, and at most 0.03 eV). Harder searches on other potentials found a form over 0.05 eV lower, in the bulk or at the boundary, in 1 of 20 random cases, and on the faces in 1 of 20. The wider cells were of NiAl, RuAl and TiN, the searches were in those, ZrN and TaN, and neither had a silicide or an antisite. Too few measurements could be compared to pass or fail our segregation energies in conducting compounds. Against the only one, a loosely measured free energy in NiAl, r²SCAN bound the guest too strongly, by 438% of the measured size."], "members": [{"member": "Σ3 (112)[1-10] symmetric tilt boundary", "r²SCAN": -0.46, "PBEsol": -0.52, "RPBE": -0.46}, {"member": "Σ9 (221)[1-10] symmetric tilt boundary", "r²SCAN": -0.22, "PBEsol": -0.31, "RPBE": -0.21}, {"member": "Σ11 (113)[1-10] symmetric tilt boundary", "r²SCAN": 0.11, "PBEsol": 0.02, "RPBE": 0.0}, {"member": "Σ5 (310)[001] symmetric tilt boundary", "r²SCAN": -1.24, "PBEsol": -1.22, "RPBE": -1.03}], "agreement": {"margin": 0.05, "all methods": {"on_each_member's_sign": {"agree": 3, "disagree": 0, "too_close_to_tell": 1}, "on_each_pair's_order": {"agree": 6, "disagree": 0}}, "PBEsol against r²SCAN": {"on_each_member's_sign": {"agree": 3, "disagree": 0, "too_close_to_tell": 1}, "on_each_pair's_order": {"agree": 6, "disagree": 0}, "mean_difference": -0.055, "mean_absolute_difference_as_percent_of_the_mean_size": 12.8, "mean_absolute_difference_in_changes_between_members_as_percent_of_their_mean_size": 8.4}, "RPBE against r²SCAN": {"on_each_member's_sign": {"agree": 3, "disagree": 0, "too_close_to_tell": 1}, "on_each_pair's_order": {"agree": 6, "disagree": 0}, "mean_difference": 0.0275, "mean_absolute_difference_as_percent_of_the_mean_size": 16.3, "mean_absolute_difference_in_changes_between_members_as_percent_of_their_mean_size": 22.6}}}, {"quantity": "change in the ideal work of separation, in eV for each guest, when the boundary is parted into two free faces, with the guest in its lowest form on or just under either face", "methods_and_checks": ["r²SCAN relaxations, from a learned potential's search, with the other methods as single points on those structures, scaled to their own lattices. They're at 0 K, with one guest in a small periodic cell. A guest is kept to its named sort of site, in the bulk too, though it may prefer another. In our tests on 6 cases in conducting compounds, twice the area moved the lowest segregation energy by 0.03 eV on average (3% of the mean size, and at most 0.05 eV), and the change in the work of separation by 0.02 eV on average (2% of the mean size, and at most 0.03 eV). Harder searches on other potentials found a form over 0.05 eV lower, in the bulk or at the boundary, in 1 of 20 random cases, and on the faces in 1 of 20. The wider cells were of NiAl, RuAl and TiN, the searches were in those, ZrN and TaN, and neither had a silicide or an antisite. Too few measurements could be compared to pass or fail our changes to cohesion in conducting compounds. r²SCAN had the right sign for 0 of 2 guests that mechanical tests find to strengthen NiAl's boundaries, or for 2 of 2 with the guest left where the cut finds it. No other compound was checked."], "members": [{"member": "Σ3 (112)[1-10] symmetric tilt boundary", "note": "So its faces are metastable, and the value of a guest that disturbs them is unsure by up to about 0.9 eV.", "r²SCAN": -1.59, "PBEsol": -1.51, "RPBE": -1.3}, {"member": "Σ9 (221)[1-10] symmetric tilt boundary", "r²SCAN": -1.21, "PBEsol": -1.16, "RPBE": -1.08}, {"member": "Σ11 (113)[1-10] symmetric tilt boundary", "note": "In r²SCAN, on the faces, the cell without the guest is magnetic, which may be an artefact. So its faces are metastable, and the value of a guest that disturbs them is unsure by up to about 0.6 eV.", "r²SCAN": -1.97, "PBEsol": -1.88, "RPBE": -1.58}, {"member": "Σ5 (310)[001] symmetric tilt boundary", "note": "In r²SCAN and RPBE, on the faces, the cell without the guest is magnetic, which may be an artefact. So its faces are metastable, and the value of a guest that disturbs them is unsure by up to about 0.6 eV. ", "r²SCAN": -0.99, "PBEsol": -1.01, "RPBE": -0.93}], "agreement": {"margin": 0.05, "all methods": {"on_each_member's_sign": {"agree": 4, "disagree": 0}, "on_each_pair's_order": {"agree": 6, "disagree": 0}}, "PBEsol against r²SCAN": {"on_each_member's_sign": {"agree": 4, "disagree": 0}, "on_each_pair's_order": {"agree": 6, "disagree": 0}, "mean_difference": 0.05, "mean_absolute_difference_as_percent_of_the_mean_size": 4.2, "mean_absolute_difference_in_changes_between_members_as_percent_of_their_mean_size": 10.8}, "RPBE against r²SCAN": {"on_each_member's_sign": {"agree": 4, "disagree": 0}, "on_each_pair's_order": {"agree": 6, "disagree": 0}, "mean_difference": 0.217, "mean_absolute_difference_as_percent_of_the_mean_size": 15.1, "mean_absolute_difference_in_changes_between_members_as_percent_of_their_mean_size": 34.6}}}]}